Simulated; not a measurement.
{"material": "amorphous Sb₂₅Te₇₅", "family": "chalcogenide glasses", "design": {"Ge": 0, "As": 0, "Sb": 25, "Si": 0, "Ga": 0, "chalcogens": {"Te": 100}}, "nominal_atomic_percent": {"Sb": 25, "Te": 75.0}, "method": "One small cell of this glass, which a learned potential quenched from the melt. r²SCAN-D3 in the DFT code relaxed the atoms without spin, in a cell whose volume the potential had set, and HSE06 was run on the result. A gap lies between a cell's highest filled and lowest empty levels at Γ. The gap without tail states leaves about four orbitals per hundred atoms out of each band. The formation energy is from the elements' crystals, with no correction. The quench is many orders of magnitude faster than any real melt's, and the glass has no hydrogen or pores, so a deposited film may be denser or lighter. This composition may crystallise or unmix when it is really melted. In tests r²SCAN-D3 lowered the potential's resting cells by 20 to 75 meV/atom, so the potential's structures are approximate. No glass with Sb and without Ge was compared with measurements. In such selenides this potential has given Sb four Se at 2.72 Å, where measured Ge–Ga–Sb–Se glasses have three at 2.58 Å, so this network may be its artefact.", "check_against_measurements": "None of these values has been checked against measurements.", "atoms_in_the_cell": {"Sb": 20, "Te": 60}, "shows_crystalline_order": false, "formation_energy_ev_per_atom": 0.039, "r2scan_gap_ev": 0.168, "r2scan_gap_without_tail_states_ev": 0.679, "hse06_gap_ev": 0.279, "hse06_gap_without_tail_states_ev": 0.885, "relaxation": {"converged": true, "steps": 14, "energy_change_ev": -2.932, "largest_force_left_ev_per_angstrom": 0.059}, "structure_from_the_learned_potential": {"cubic_cell_side_angstrom": 14.024, "positions_angstrom": {"Sb": [[0.592, 11.482, 10.96], [9.373, 11.325, 1.287], [5.805, 13.495, 9.438], [2.586, 1.159, 11.342], [9.165, 6.83, 2.764], [2.163, 8.946, 1.221], [4.77, 2.359, 0.836], [0.146, 12.62, 5.731], [5.91, 9.489, 3.013], [8.837, 1.977, 0.241], [3.203, 6.365, 6.076], [10.184, 12.953, 11.764], [4.944, 5.296, 9.328], [12.811, 2.971, 6.128], [11.359, 7.255, 6.373], [8.86, 3.618, 7.192], [11.66, 4.973, 9.742], [1.255, 6.046, 11.621], [5.138, 6.944, 13.077], [11.67, 5.275, 13.807]], "Te": [[7.303, 4.691, 13.987], [12.626, 7.301, 11.241], [8.661, 9.957, 8.534], [11.881, 9.922, 8.071], [1.57, 13.224, 13.157], [9.175, 5.919, 12.395], [4.027, 4.044, 3.539], [13.606, 11.867, 1.487], [0.878, 9.479, 4.232], [13.592, 5.372, 7.657], [12.621, 2.278, 12.536], [3.015, 3.269, 8.137], [6.073, 9.578, 7.287], [12.573, 13.25, 10.192], [0.829, 5.358, 0.412], [0.598, 9.982, 8.138], [11.739, 10.437, 3.108], [7.308, 12.667, 13.584], [4.001, 6.968, 2.125], [6.578, 7.426, 10.608], [2.881, 7.248, 8.812], [0.899, 2.564, 0.246], [10.792, 0.716, 4.434], [8.224, 1.209, 5.68], [3.896, 1.193, 4.594], [9.59, 2.136, 11.258], [7.669, 11.828, 3.54], [11.642, 7.514, 1.58], [7.022, 10.353, 11.988], [6.051, 12.329, 6.625], [11.324, 12.54, 6.177], [6.247, 6.316, 6.237], [8.717, 12.71, 9.031], [13.842, 0.213, 3.339], [2.642, 13.298, 9.138], [6.727, 4.61, 4.088], [4.672, 11.203, 10.634], [0.635, 0.875, 7.366], [3.563, 12.387, 5.255], [13.119, 9.917, 13.103], [6.904, 1.187, 2.253], [2.937, 0.415, 1.921], [9.314, 8.742, 4.827], [4.17, 10.921, 1.322], [0.584, 6.404, 4.441], [10.645, 4.779, 4.898], [10.96, 13.789, 0.546], [5.318, 2.089, 7.086], [5.289, 0.833, 12.286], [7.701, 8.628, 0.939], [3.972, 4.555, 11.952], [0.169, 3.223, 10.412], [7.206, 2.872, 9.578], [10.957, 2.14, 8.395], [10.78, 3.358, 1.792], [9.524, 6.552, 8.444], [2.694, 8.566, 12.304], [10.361, 10.096, 12.327], [3.393, 9.228, 5.533], [0.6, 3.613, 3.907]]}}, "structure_relaxed_by_dft": {"cubic_cell_side_angstrom": 14.024, "positions_angstrom": {"Sb": [[0.25, 11.697, 11.072], [9.251, 11.282, 1.496], [5.519, 13.408, 9.323], [2.508, 1.223, 11.593], [9.232, 6.698, 2.666], [1.817, 9.005, 1.62], [5.145, 2.547, 0.543], [0.209, 12.346, 6.024], [5.755, 9.416, 3.125], [9.044, 2.233, 0.186], [3.296, 6.373, 5.768], [9.939, 12.966, 12.079], [5.119, 5.52, 9.035], [12.676, 2.62, 6.044], [11.504, 6.84, 6.06], [8.711, 3.536, 6.961], [11.746, 4.838, 9.609], [1.497, 5.942, 11.26], [4.977, 7.309, 12.883], [12.06, 5.675, 13.494]], "Te": [[7.828, 4.853, 0.148], [12.794, 7.21, 11.027], [8.438, 10.347, 8.149], [11.702, 9.852, 8.037], [1.082, 13.627, 13.425], [9.442, 6.029, 12.265], [4.279, 4.171, 3.403], [13.598, 11.412, 1.434], [0.799, 9.322, 4.374], [13.626, 5.21, 7.531], [12.701, 2.76, 12.512], [3.033, 3.879, 7.534], [5.744, 9.266, 8.273], [12.123, 13.24, 10.217], [1.142, 5.57, 0.122], [0.367, 9.982, 8.573], [11.406, 10.156, 3.379], [6.837, 12.623, 0.137], [4.017, 7.065, 2.162], [6.742, 7.674, 10.448], [3.0, 7.441, 8.563], [0.999, 2.733, 0.203], [11.062, 0.566, 4.318], [8.591, 0.837, 5.532], [4.583, 1.341, 4.235], [9.528, 2.068, 11.23], [7.609, 11.825, 3.76], [11.855, 7.64, 1.776], [6.67, 10.413, 12.36], [5.758, 12.179, 6.633], [11.305, 11.961, 6.046], [6.358, 6.885, 6.161], [8.458, 12.865, 9.277], [0.319, 13.624, 3.523], [2.438, 13.341, 9.381], [6.889, 4.817, 4.145], [4.396, 11.359, 10.882], [0.293, 0.711, 7.574], [3.286, 12.604, 5.451], [12.822, 9.942, 12.99], [7.202, 1.578, 2.282], [3.242, 0.804, 1.79], [9.3, 8.624, 4.84], [3.893, 10.91, 1.566], [0.658, 5.825, 4.319], [10.647, 4.489, 4.636], [10.886, 13.635, 0.795], [5.162, 2.151, 7.206], [5.469, 0.527, 12.44], [7.619, 8.548, 1.091], [4.252, 4.712, 11.732], [0.602, 3.022, 10.254], [7.007, 2.795, 9.323], [10.744, 2.177, 8.438], [11.492, 3.174, 1.247], [9.724, 6.359, 8.24], [2.559, 8.575, 12.241], [10.065, 10.061, 12.433], [3.249, 9.67, 5.57], [0.751, 3.031, 4.139]]}}, "run_times": ["a learned potential's quench at 0.5 K/ps in LAMMPS, 4 melts to a run, 4 runs (400 atoms): 4,208 to 5,736 s each on 4 vCPUs (AMD EPYC, Intel Xeon).", "a learned potential's quench of 6 small cells in LAMMPS (80 atoms): 251 s on 4 vCPUs (AMD EPYC).", "r²SCAN-D3 relaxation, 6 runs (80 atoms): 159 to 690 s each on 16 vCPUs (AMD EPYC, Intel Xeon).", "r²SCAN-D3 single point, 6 runs (80 atoms): 11 to 33 s each on 16 vCPUs (AMD EPYC, Intel Xeon).", "HSE06 single point, 6 runs (80 atoms): 32 to 87 s each on 16 vCPUs (AMD EPYC, Intel Xeon)."]}